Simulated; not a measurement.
{"formula": "ScAl3", "space_group": "R-3m", "property": "optical response and colour of a metal", "method": {"name": "r²SCAN", "program": "dft", "known_error": "In our tests on 21 metals, its reflectance near 633 nm missed the measured one by 4 percentage points in the median, but by 19 to 28 in copper, TiN and AuAl₂, and in an earlier test by 38 in VN."}, "notes": ["The spectrum is that of independent particles, without local fields or spin–orbit coupling. The free electrons' damping isn't calculated, but taken as 0.1 eV. The transitions between bands are smeared by 0.1 eV, and their lifetimes, which would smooth peaks and dips, are left out.", "A reflectance is a flat surface's at normal incidence, and the colour is that of its mirror reflection in daylight. They and ε are means over polarisations. The film is free-standing and has that mean ε, and the sunlight is AM1.5G. The sphere is far smaller than the wavelength, and a value for a range is a mean over photon energy.", "The lowest plasmon is taken as the first energy at which ε₁ rises through zero with an ε₂ under 2, or under 5 if that zero is sharp. The strongest peak of energy loss can lie far higher. Over 8 eV ε₁ often grazes zero, so the plasmon can be many eV wide, and another zero could have counted. Its energy hasn't been tested against measurement."], "values": {"unscreened_plasma_energy_of_free_electrons_eV": 4.17, "least_unscreened_plasma_energy_over_polarisations_eV": 3.82, "polarisation_of_plasmon_and_onset": "across c", "lowest_plasmon_eV": 15.56, "interband_onset_eV": null, "reflectance_percent": {"450 nm": 59, "550 nm": 60, "633 nm": 61, "650 nm": 61}, "permittivity_at_633_nm": {"ε1": 0.02, "ε2": 31}, "interband_ε2": {"0.5 eV": 75, "0.75 eV": 37, "1 eV": 37, "1.25 eV": 36, "1.5 eV": 32, "2 eV": 30, "3 eV": 20, "5 eV": 12}, "colour_CIELAB": {"L*": 82, "a*": -1, "b*": 1, "C*": 1}, "sunlight_absorbed_by_an_opaque_piece_percent": 38, "daylight_through_a_10_nm_film_percent": 15, "width_of_hyperbolic_range_eV": 0.0, "absorption_of_a_small_sphere_in_water_um2_per_um3": {"400 to 700 nm": 11, "700 to 1350 nm": 4.0}, "mean_interband_ε2_from_800_to_2500_nm": 40}, "structure": {"cell": {"a": 5.84, "c": 20.875}, "sites": [["Sc", "3a", 0, 0, 0], ["Sc", "6c", 0, 0, 0.222], ["Al", "9e", 0.5, 0, 0], ["Al", "18h", 0.1576, 0.8424, 0.5555]], "relaxed_in": "r²SCAN", "starting_structure": "a calculated one from the Alexandria database"}, "ground_state": {"method": "r²SCAN", "program": "dft", "energy_above_hull_meV_per_atom": 26, "magnetic_order": "none"}, "notes_on_the_results": {"notes": ["The free electrons' plasma energy is 4.17 eV (4.3 across c and 3.8 along c). The plasmon is given for light polarised across c, where the crystal conducts best. That polarisation's ε₁ first rises through zero at 0.87 eV, but with an ε₂ of 39 that is too damped to count as a plasmon. The lowest zero that is sharp, or has little loss, is the plasmon at 15.56 eV.", "For light polarised across c, the ε₂ of the transitions between bands is already over 1 at 0.3 eV, the lowest energy that is looked at, so no onset is given. A clear window, in which it stays under 1 just above the plasmon, is looked for only where the plasmon lies under 5 eV.", "At 633 nm, by axis, ε is 3.4 + 31i across c and −6.8 + 31i along c. Depending on the polarisation, it reflects 59% across c and 65% along c, a contrast of 6 points.", "The absorption of a small sphere of it in water has no strong, clear peak between 0.5 and 5 eV, but rises to 41 μm² per μm³ by 5 eV. The sphere's plasmon needs ε₁ near −3.5 and a small ε₂.", "From 1.71 eV to 2.26 eV, ε₁ is negative for one polarisation and positive for another, and that is the widest of several such stretches. But to count as hyperbolic it has to be larger in size than ε₂ in both, and no such range is 0.05 eV wide. Within that stretch it comes nearest at 1.88 eV, where ε is 4.7 + 32i across c and −5.2 + 34i along c.", "The remaining notes are on the crystal's structure and ground state.", "The crystal lies 26 meV per atom above another structure of this formula, one from the Materials Project in space group Pm-3m."]}, "run_times": {"this_property": ["r²SCAN single point with independent-particle optics (12 atoms, 320 k-points, 76 empty bands): 3.1 min on 4 vCPUs (AMD EPYC)."]}}